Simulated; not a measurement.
{"formula": "CaPd(CO3)2", "space_group": "R-3", "property": "band gap", "method": {"name": "HSE06, without phonons or spin–orbit coupling", "program": "dft", "known_error": "In our one test on a magnet of a 4d or 5d metal HSE06's gap was about 2 eV wider than the measured one, and in 44 magnetic insulators of 3d metals it missed by 0.7 eV on average."}, "notes": ["Whether the gap is direct is judged in the zone of the magnetic cell, which is twice as large as the crystal's primitive cell and folds its bands.", "Excitations within a partly filled d shell can absorb light far below this gap.", "The remaining notes are on the crystal's structure and ground state.", "r²SCAN can choose the wrong magnetic order, or give one to a crystal that really has none."], "caution": "The crystal's structure or ground state is in some doubt; see the notes after the results.", "structure": {"cell": {"a": 4.931, "c": 16.272}, "sites": [["Ca", "3a", 0, 0, 0], ["Pd", "3b", 0, 0, 0.5], ["C", "6c", 0, 0, 0.245], ["O", "18f", 0.0064, 0.2638, 0.2461]], "relaxed_in": "r²SCAN", "starting_structure": "a calculated one from the Alexandria database"}, "values": {"band_gap_eV": 3.3, "gap_type": "direct", "least_direct_gap_eV": 3.3}, "ground_state": {"method": "r²SCAN", "program": "dft", "energy_above_hull_meV_per_atom": 45, "band_gap_eV": 1.83, "magnetic_order": "antiferromagnetic", "kind_of_order_is_decided_in_this_method": false}, "notes_on_the_results": {"notes": ["The remaining notes are on the crystal's structure and ground state.", "The magnetic order is undecided, since the lowest states are too close to rank with confidence.", "The gap depends on the order: in r²SCAN and on the same k-points, another state, with a net moment of 2.0 μB per formula unit, has a gap that is 0.11 eV narrower."]}, "run_times": {"this_property": ["HSE06 single point with band energies (20 atoms, 49 k-points, bands at 4 k-points, spin-polarised): 49 s on 16 vCPUs (AMD EPYC)."]}}